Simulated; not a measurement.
{"formula": "Ta2Se3S", "space_group": "P-6m2", "property": "relaxed structure and formation energy", "method": {"name": "r²SCAN+rVV10", "program": "dft", "known_error": "On layered crystals in our tests, it missed measured formation enthalpies by 0.08 eV per atom and volumes by 1.9% on average. Its competing phases and elements may have used any of our builds. Put on one zero, their energies agreed within 0.13 meV per atom in nine of ten, but about one magnetic run in fifty ended in another state."}, "notes": ["The values with spin–orbit coupling rest on a further run, with no atom moved and the spins started along c. All the others leave it out.", "The hull is built from a list of measured and predicted phases of these elements, in the same method. Most of those were relaxed by a learned potential and then loosely by DFT, which in a few left the potential's cell as it was.", "In our tests the cohesive energies of 22 transition metals missed by 0.4 eV per atom on average, and a compound carries its elements' errors in proportion.", "The states at the Fermi level are averaged over about 0.1 eV.", "A label such as Ta1 counts that element's sites, in the structure's order.", "The formation energy is relative to bcc Ta, trigonal Se and orthorhombic S₈.", "Our list of phases has no other structure of this formula, so none was compared.", "The magnetic orders were compared without spin–orbit coupling, which is strong on Ta, and can change which is lowest.", "r²SCAN+rVV10 can give a metal moments that are too large, or that the real one lacks, and can choose the wrong order."], "caution": "Some of these results are doubtful; see the notes after them.", "structure": {"cell": {"a": 3.42, "c": 25.694}, "sites": [["Ta", "1a", 0, 0, 0], ["Ta", "1b", 0, 0, 0.5], ["Ta", "2h", "1/3", "2/3", 0.2457], ["Se", "2g", 0, 0, 0.1805], ["Se", "2g", 0, 0, 0.311], ["Se", "2h", "1/3", "2/3", 0.4348], ["S", "2h", "1/3", "2/3", 0.0595]], "relaxed_in": "r²SCAN+rVV10", "before_relaxation": {"source": "a calculated one from the Alexandria database", "space_group": "P3m1", "cell": {"a": 3.441, "c": 28.343}, "sites": [["Ta", "1a", 0, 0, 0], ["Ta", "1a", 0, 0, 0.4976], ["Ta", "1b", "1/3", "2/3", 0.2459], ["Ta", "1b", "1/3", "2/3", 0.7498], ["Se", "1a", 0, 0, 0.1864], ["Se", "1a", 0, 0, 0.3056], ["Se", "1a", 0, 0, 0.6901], ["Se", "1a", 0, 0, 0.8094], ["Se", "1b", "1/3", "2/3", 0.438], ["Se", "1b", "1/3", "2/3", 0.5571], ["S", "1b", "1/3", "2/3", 0.0541], ["S", "1b", "1/3", "2/3", 0.9459]]}}, "values": {"formation_energy_eV_per_atom": -0.998, "energy_above_hull_meV_per_atom": 10, "cohesive_energy_eV_per_atom": 5.64, "band_gap_eV": 0.0, "states_at_fermi_level_per_eV_per_atom": 0.43, "unenhanced_sommerfeld_coefficient_mJ_per_K2_per_mol_of_atoms": 1.01, "density_g_per_cm3": 8.05, "volume_Å3_per_atom": 21.69, "magnetic_order": "ferromagnetic", "kind_of_order_is_decided_in_this_method": false, "net_moment_μB_per_formula_unit": 1.52, "formation_energy_with_spin_orbit_eV_per_atom": -0.995, "band_gap_with_spin_orbit_eV": 0.0, "states_at_fermi_level_with_spin_orbit_per_eV_per_atom": 0.5, "dimensions_of_bonding": 2, "is_polar": false, "nearest_neighbours_Å": {"Ta–S": 2.5, "Ta–Se": 2.59}, "neighbours": {"Ta1": "6 S at 2.50 Å and 6 Ta at 3.42 Å [TaS₆ trigonal prism]", "Ta2 and Ta3": "6 Se at 2.59 Å and 6 Ta at 3.42 Å [TaSe₆ trigonal prism]", "Se1, Se2 and Se3": "3 Ta at 2.59 Å", "S": "3 Ta at 2.50 Å"}, "lowest_mixture_of_other_formulas": [{"formula": "TaSe2", "space_group": "P6_3/mmc", "share_of_atoms": 0.69, "formation_energy_eV_per_atom": -0.938, "structure_is_from": "the Materials Project"}, {"formula": "Ta27S50", "space_group": "P1", "share_of_atoms": 0.257, "formation_energy_eV_per_atom": -1.245, "structure_is_from": "the Materials Project"}, {"formula": "TaSe3", "space_group": "P2_1/m", "share_of_atoms": 0.053, "formation_energy_eV_per_atom": -0.762, "structure_is_from": "the Materials Project"}], "energy_above_that_mixture_meV_per_atom": 10}, "notes_on_the_results": {"notes": ["DFT reaches this structure both by itself and after a learned potential has taken the relaxation's first steps. No distortion of lower symmetry was looked for, except any that an order of spins or orbitals brings, so the crystal may be unstable against one.", "The crystal's relaxation began in space group P3m1 with 12 atoms in the primitive cell, and ended within 0.03 Å of the higher symmetry of space group P-6m2.", "Through its 6 S, Ta1 shares edges with 6 Ta. Through their 6 Se, Ta2 and Ta3 each share edges with 6 Ta.", "The strongest bonds, judged by their lengths, form layers, and the shortest contact between those is Se–S at 3.68 Å.", "The magnetic order is undecided, since the lowest states are too close to rank with confidence."]}, "run_times": {"relaxation_and_ground_state": ["The learned potential PET-MAD, first guess at the structure, which DFT may not use (12 atoms): 12 s on 4 vCPUs (AMD EPYC).", "r²SCAN+rVV10 single point, 3 runs (12 atoms): from 16 s (225 k-points, light settings) to 23 s (49 k-points, spin-polarised) on 4 vCPUs (AMD EPYC), summing to 58 s.", "r²SCAN+rVV10 single point, 17 runs (spin-polarised, light settings): from 11 s (12 atoms, 225 k-points) to 54 s (24 atoms, 144 k-points) on 16 vCPUs (AMD EPYC), summing to 6.4 min.", "r²SCAN+rVV10 relaxation, 9 runs (12 atoms): from 13 s (64 k-points, spin-polarised, 6 steps) to 39 s (225 k-points, spin-polarised, 6 steps) on 16 vCPUs (AMD EPYC), summing to 4.0 min.", "r²SCAN+rVV10 single point with band energies, 4 runs (12 atoms, 441 k-points, spin-polarised): from 22 s (bands at 31 k-points) to 41 s (bands at 107 k-points) on 16 vCPUs, summing to 2.0 min.", "r²SCAN+rVV10 single point with density of states (12 atoms, 144 k-points, 1,152-point k-mesh for the density of states, spin-polarised): 28 s on 16 vCPUs (AMD EPYC).", "r²SCAN+rVV10+SOC single point with density of states (12 atoms, 144 k-points, 1,152-point k-mesh for the density of states): 99 s on 16 vCPUs (AMD EPYC).", "Together these used 4.0 vCPU-hours."]}}